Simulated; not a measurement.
{"formula": "C7H4O3S", "space_group": "P2_1/c", "property": "refractive index and optical absorption", "method": {"name": "r²SCAN+rVV10 by independent particles, moved to HSE06's gap, without excitons, local fields, phonons or spin–orbit coupling", "program": "dft", "known_error": "In our tests on three crystals of molecules or rare-gas atoms the refractive index was 6 to 9% too high, partly because their relaxed cells are denser than the measured ones."}, "notes": ["Local fields, which are strong in a molecule or a molecular ion, would lower the index most along its bonds, and can halve the birefringence, though they hardly changed a carbonate's.", "The onsets rest on HSE06's gap, which is too narrow in such crystals, and leave out excitons, which lower a real edge and so take back much of that error, or reverse it. In our two tests, that gap lay 0.3 and 0.4 eV above the measured edge of absorption.", "The remaining notes are on the crystal's structure and ground state.", "In a crystal of molecules, the gap in r²SCAN+rVV10 was typically 35 to 45% narrower than by G₀W₀ in our tests."], "structure": {"cell": {"a": 3.697, "b": 10.659, "c": 16.322, "beta": 91.99}, "sites": [["C", "4e", 0.0428, 0.1473, 0.4146], ["C", "4e", 0.0478, 0.1642, 0.8302], ["C", "4e", 0.1035, 0.5938, 0.6082], ["C", "4e", 0.1176, 0.209, 0.3431], ["C", "4e", 0.1107, 0.7188, 0.0238], ["C", "4e", 0.1805, 0.653, 0.5351], ["C", "4e", 0.3347, 0.2273, 0.2146], ["H", "4e", 0.101, 0.0486, 0.4235], ["H", "4e", 0.1645, 0.4953, 0.6169], ["H", "4e", 0.3018, 0.6003, 0.4864], ["H", "4e", 0.3148, 0.7153, 0.9171], ["O", "4e", 0.1884, 0.6588, 0.9539], ["O", "4e", 0.2718, 0.1491, 0.2781], ["O", "4e", 0.4825, 0.1888, 0.1542], ["S", "4e", 0.1828, 0.1199, 0.7328]], "relaxed_in": "r²SCAN+rVV10", "starting_structure": "a measured one from the Crystallography Open Database"}, "values": {"refractive_index_at_long_wavelengths": 1.85, "electronic_permittivity": 3.42, "refractive_index_at_589_nm": 1.91, "refractive_index_at_589_nm_by_polarisation": {"at 25° from a": 1.56, "along b": 1.94, "at 23° from c": 2.17}, "birefringence_at_long_wavelengths": 0.539, "birefringence_at_589_nm": 0.607, "abbe_number": 20, "onset_of_direct_absorption_at_1_per_μm_eV": 4.24, "onset_above_band_gap_eV": 0.0, "onset_of_direct_absorption_at_10_per_μm_eV": 4.28, "direct_absorption_at_589_nm_per_μm": 0, "efficiency_of_an_ideal_solar_cell_0.5_μm_thick_by_direct_absorption_percent": 0.0}, "ground_state": {"method": "r²SCAN+rVV10", "program": "dft", "energy_above_hull_meV_per_atom": 222, "magnetic_order": "none"}, "notes_on_the_results": {"notes": ["Every transition is moved up by 0.81 eV, which makes the least direct gap 4.24 eV, as in HSE06. That is also its band gap.", "The transition across r²SCAN+rVV10's least direct gap, at Γ, is weak: its Kane energy 2|p|²/m is 0.70 eV, as a mean over polarisations. Several states lie at each end, and the Kane energy is summed over those at one end. The first transition at that point whose mean Kane energy is 1 eV or more lies 0.07 eV higher. But absorption is strong just above that gap, so the transition across the least direct gap doesn't describe the edge.", "Some polarisation reaches 1 per μm at 4.24 eV, and at 4.33 eV all of them do, a spread of 0.08 eV. The first polarisation lies at 33° from c and the last at 35° from a, 90° apart.", "Up to 11 eV, the mean ε₂, smoothed by 0.1 eV, has 6 peaks, of which the lowest in energy and the most prominent are 3.4 at 4.5 eV, 6.0 at 5.5 eV, 3.6 at 6.4 eV and 2.3 at 9.3 eV."]}, "run_times": {"this_property": ["HSE06 single point with band energies (60 atoms, 10 k-points, bands at 8 k-points): 46 s on 16 vCPUs (Intel Xeon).", "r²SCAN+rVV10 single point with independent-particle optics (60 atoms, 28 k-points, 14-point k-mesh for the optics, 263 bands, k·p interpolation between the k-points): 42 s on 16 vCPUs (Intel Xeon).", "r²SCAN+rVV10 single point with independent-particle optics (60 atoms, 28 k-points, 1 k-point for the optics, 86 empty bands): 19 s on 16 vCPUs (AMD EPYC).", "Together these used 29 vCPU-minutes."]}}